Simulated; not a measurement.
{"material": "amorphous C₆₄Si₃₆ at 2.861 g/cm³", "nominal_atomic_percent": {"C": 64.0, "Si": 36.0}, "how_its_cells_were_made": "Learned potentials (NEPs) cooled 6 melts of about 100 atoms (starting temperature 3700 to 4300 K) at 8.7 to 38 K/ps, at the stated density. Of several coolings of each, the amorphous one of lowest energy was annealed by the learned potential PET-MAD. The amorphous ones were 3 from NEP89 and 2 from the NEP fitted to PBEsol. VASP, in r²SCAN+rVV10 without spin, then relaxed each glass's atoms at 0 K. Springs hindered gas molecules from forming while it was hot. The density is an input. So fast a quench leaves far more dangling bonds than a real film has, and the composition may really crystallise or unmix.", "remarks": ["Some of these results are doubtful; see the notes after them."], "cell": "Number 1 of 5. One cell's values scatter about the glass's.", "atoms_in_the_cell": {"C": 64, "Si": 36}, "structure": {"method": "A learned potential's quench, last relaxed in r²SCAN+rVV10 by our DFT code.", "cubic_cell_side_angstrom": 10.109, "positions_angstrom": {"C": [[2.39, 7.7, 1.95], [9.08, 0.01, 9.43], [5.85, 8.49, 1.6], [8.98, 4.9, 8.27], [2.56, 0.46, 0.91], [4.4, 10.11, 4.62], [5.15, 2.98, 9.71], [3.77, 3.62, 3.66], [6.06, 1.61, 7.89], [1.56, 7.72, 0.75], [3.6, 1.21, 8.78], [2.32, 2.14, 8.91], [8.65, 2.85, 6.97], [8.4, 7.25, 6.89], [6.27, 5.07, 3.41], [9.75, 2.28, 7.71], [4.87, 7.27, 1.09], [7.67, 6.01, 1.44], [3.68, 7.23, 2.09], [1.15, 4.56, 4.68], [0.79, 2.86, 1.8], [2.53, 2.26, 5.89], [5.82, 9.81, 4.72], [0.9, 0.78, 3.92], [8.43, 6.94, 0.47], [7.93, 0.1, 6.75], [6.98, 0.81, 0.4], [5.08, 8.84, 8.28], [6.35, 8.56, 4.91], [8.19, 6.25, 5.87], [8.41, 4.21, 7.09], [6.28, 2.53, 5.05], [4.74, 2.14, 8.39], [0.48, 6.74, 8.42], [8.46, 1.02, 2.43], [8.24, 2.84, 0.46], [0.67, 4.23, 1.68], [7.83, 4.92, 6.03], [7.95, 1.6, 1.19], [1.88, 7.09, 6.03], [3.4, 9.6, 5.6], [1.91, 9.18, 8.14], [9.11, 9.76, 1.83], [1.87, 8.5, 3.12], [7.67, 9.79, 9.63], [4.16, 4.91, 5.99], [0.87, 9.6, 7.0], [4.12, 7.08, 3.55], [3.09, 3.32, 9.56], [6.1, 5.97, 8.93], [6.0, 4.25, 2.08], [9.36, 8.33, 4.61], [7.18, 6.37, 2.97], [9.9, 0.11, 0.45], [1.41, 4.62, 7.61], [0.68, 4.86, 0.38], [4.02, 2.6, 0.52], [3.4, 6.3, 8.73], [4.05, 0.67, 3.47], [5.19, 1.21, 2.65], [0.23, 5.45, 7.97], [3.84, 1.02, 0.25], [4.35, 3.56, 8.61], [8.73, 3.63, 3.42]], "Si": [[0.18, 6.71, 0.17], [7.29, 3.98, 4.54], [3.63, 9.74, 7.66], [0.13, 9.22, 3.32], [1.21, 1.64, 0.4], [6.55, 9.87, 8.11], [9.51, 0.41, 7.67], [5.37, 0.18, 1.12], [9.81, 2.1, 3.15], [6.64, 1.16, 3.79], [1.45, 2.79, 7.39], [6.77, 2.3, 9.47], [2.12, 3.16, 4.29], [5.88, 7.72, 3.35], [4.81, 7.37, 9.29], [2.86, 7.99, 4.7], [4.36, 3.05, 5.4], [2.12, 7.34, 7.91], [1.83, 0.52, 5.59], [7.94, 8.72, 5.75], [7.84, 4.12, 1.8], [2.23, 4.94, 9.34], [4.67, 2.97, 2.23], [7.2, 1.8, 6.47], [2.4, 0.2, 2.77], [0.01, 4.95, 3.4], [5.94, 5.67, 0.75], [9.61, 3.59, 9.48], [1.6, 9.28, 10.04], [7.73, 8.6, 0.95], [4.68, 5.23, 7.81], [0.19, 7.93, 6.22], [7.91, 6.43, 8.68], [4.51, 5.33, 4.15], [8.71, 6.67, 4.07], [2.15, 5.28, 6.0]]}}, "density": {"method": "It's an input.", "g_per_cm3": 2.86}, "pressure": {"method": "The static pressure at that density, in r²SCAN+rVV10 by our DFT code.", "known_error": "It was within 1.5 GPa of VASP's in 19 films. It depends on the quench, and isn't a prediction of a deposited film's stress.", "gpa": 0.8}, "thermal_conductivity": {"method": "Calculated by the harmonic theory of Allen and Feldman, in r²SCAN+rVV10 without spin, by our plane-wave PAW DFT code. That relaxed the cell's atoms again at its volume, to 0.003 eV/Å, and found its force constants by perturbation theory, at 500 eV and the k-point (¼, ¼, ¼). They were interpolated to 4×4×4 wavevectors. The long-ranged forces of the Born charges are left out in this cell, where the filled and empty levels at that k-point, which may be a defect's, lie within 0.5 eV, and the levels there are smeared by 0.05 eV. A mode's diffusivity sums its couplings to the others by the heat flux, and we gave that sum's delta function a Gaussian's standard deviation of 2 meV, which is four spacings of the lower half of the modes. The modes have Bose–Einstein statistics, and the structure is frozen at every temperature. Anharmonicity, the long free paths of sound waves, any electrons' heat and a film's interfaces are left out.", "known_error": "It failed its check, and can read far too low. For 17 films of silicon nitride, silicon and carbon at room temperature, it gave a median 0.7 of the measured value, and 0.4 to 1.0 for eight in ten. It told them apart no better than one constant does. Hydrogenated silicon came out at a third of the measured value, and a bulk diamond-like carbon at under a tenth. Three carbon films read 0.8 to 1.5 at room temperature, and 0.4 to 0.9 at 100 K.", "cautions": ["Some of these results are doubtful; see the notes after them."], "at_300_k_w_per_m_k": 1.26, "along_x_y_and_z_at_300_k_w_per_m_k": [1.33, 1.28, 1.18], "by_temperature_w_per_m_k": {"100 K": 0.481, "150 K": 0.782, "200 K": 1.0, "250 K": 1.15, "300 K": 1.26, "400 K": 1.39, "500 K": 1.46, "600 K": 1.51}, "notes_on_the_results": {"cautions": ["In this cell, halving or doubling the Gaussian changes the value at 300 K by 11%.", "In this cell, halving or doubling the Gaussian changes the value at 100 K by 26%."]}}, "notes_on_the_results": {"remarks": ["1 of the 6 melts ended with crystallites or stacked layers, and is left out."]}, "run_times": ["r²SCAN+rVV10 relaxation, perturbation theory and Allen–Feldman sums in our DFT code (100 atoms): 360 s on 16 vCPUs (AMD EPYC)."]}